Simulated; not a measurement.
{"material": "amorphous Ba₃₆Al₃₅Hf₂₉ oxide", "nominal_atomic_percent": {"Al": 14.2, "Ba": 14.6, "Hf": 11.76, "O": 59.43}, "how_its_cells_were_made": "The learned potential PET-MAD-S 1.6 cooled 6 melts of about 99 atoms (starting temperature 4200 to 4500 K) at 93 to 99 K/ps, with its pressure corrected to DFT's, to 45% of their starting temperature, and then to 300 K in a few ps. VASP, in r²SCAN+rVV10 without spin, then relaxed each glass's atoms and volume at 0 K. Springs kept the hot anions from pairing. So fast a quench leaves more disorder than a real glass has, and the composition may really crystallise or unmix.", "cell": "Number 2 of 6. One cell's values scatter about the glass's.", "atoms_in_the_cell": {"Al": 14, "Ba": 14, "Hf": 12, "O": 59}, "structure": {"method": "A learned potential's quench, last relaxed in r²SCAN+rVV10 by our DFT code.", "cubic_cell_side_angstrom": 11.615, "positions_angstrom": {"Al": [[5.42, 3.6, 10.47], [1.03, 6.15, 7.4], [8.57, 9.23, 5.19], [1.29, 3.37, 11.57], [11.19, 9.19, 7.02], [3.14, 1.19, 6.78], [1.46, 6.78, 4.02], [0.19, 0.42, 6.12], [5.82, 7.26, 0.19], [8.17, 2.99, 8.49], [2.43, 10.22, 6.0], [7.22, 3.04, 1.22], [4.08, 8.2, 7.91], [4.02, 7.95, 5.38]], "Ba": [[5.67, 0.33, 9.04], [2.06, 3.8, 5.1], [7.77, 10.63, 1.09], [10.78, 4.57, 2.43], [8.72, 1.59, 5.5], [3.85, 5.2, 2.13], [11.36, 8.24, 10.46], [6.74, 6.78, 4.02], [3.5, 9.54, 2.37], [7.58, 8.45, 8.59], [9.7, 5.89, 6.18], [5.73, 4.83, 7.29], [1.47, 0.09, 10.54], [4.14, 1.38, 1.15]], "Hf": [[9.41, 11.6, 8.85], [5.7, 11.04, 4.89], [9.64, 2.2, 11.48], [0.33, 1.34, 2.62], [3.95, 9.13, 10.69], [9.83, 7.89, 2.67], [11.02, 4.61, 9.62], [0.16, 10.02, 3.59], [8.31, 5.95, 11.56], [2.82, 5.94, 10.18], [5.57, 2.79, 4.18], [3.01, 3.08, 8.87]], "O": [[4.04, 11.07, 11.0], [1.5, 2.0, 1.03], [10.36, 0.58, 10.51], [3.82, 2.82, 6.98], [7.6, 10.69, 5.46], [3.01, 8.73, 6.64], [5.49, 4.63, 4.76], [7.76, 1.59, 0.34], [9.56, 5.96, 9.96], [0.79, 6.0, 10.25], [8.06, 7.86, 6.15], [8.22, 3.87, 6.98], [2.57, 4.51, 0.08], [2.4, 5.22, 8.17], [4.35, 4.7, 9.6], [4.09, 6.93, 11.56], [11.17, 3.73, 11.6], [10.13, 9.76, 8.32], [0.15, 7.68, 7.71], [11.21, 0.19, 4.42], [8.26, 8.84, 3.46], [3.22, 7.2, 4.02], [3.08, 7.72, 9.24], [5.69, 3.61, 0.58], [5.99, 1.38, 5.51], [7.08, 2.78, 2.93], [8.55, 4.08, 0.66], [9.58, 3.1, 9.57], [2.75, 1.04, 8.47], [5.02, 9.34, 8.85], [6.77, 6.42, 1.39], [5.58, 8.98, 0.41], [1.11, 6.2, 5.65], [1.67, 1.29, 5.88], [10.27, 1.63, 1.68], [4.28, 2.27, 10.22], [7.94, 10.66, 9.83], [10.38, 9.28, 5.4], [9.56, 7.24, 0.81], [0.85, 10.47, 6.77], [10.5, 0.76, 7.19], [6.86, 6.79, 10.45], [8.01, 1.26, 8.13], [1.48, 5.38, 3.0], [3.85, 2.73, 3.31], [11.43, 4.87, 7.72], [2.06, 9.22, 11.29], [3.87, 11.31, 6.13], [9.32, 6.23, 3.66], [10.39, 9.79, 2.16], [5.07, 9.12, 4.63], [2.01, 9.75, 4.4], [1.25, 11.15, 2.3], [0.14, 2.81, 3.86], [1.23, 3.03, 9.81], [4.94, 7.2, 6.73], [0.22, 7.88, 3.33], [6.78, 3.46, 9.43], [5.48, 11.44, 3.01]]}}, "density": {"method": "The volume that VASP's r²SCAN+rVV10 gave after the learned potential's quench.", "known_error": "It was 4% from the measured density (root mean square) in 45 oxide glasses and dense films.", "g_per_cm3": 5.71}, "thermal_conductivity": {"method": "Calculated by the harmonic theory of Allen and Feldman, in r²SCAN+rVV10 without spin, by our plane-wave PAW DFT code. That relaxed the cell's atoms again at its volume, to 0.003 eV/Å, and found its force constants by perturbation theory, at 500 eV and Γ. They were interpolated to 4×4×4 wavevectors, with the long-ranged forces of the Born charges. A mode's diffusivity sums its couplings to the others by the heat flux, and we gave that sum's delta function a Gaussian's standard deviation of 1 meV, which is four spacings of the lower half of the modes. The modes have Bose–Einstein statistics, and the structure is frozen at every temperature. Anharmonicity, the long free paths of sound waves, any electrons' heat and a film's interfaces are left out.", "known_error": "It usually reads low, and it failed its check on films. For about 55 bulk oxide glasses at room temperature, it gave a median 0.8 of the measured value, and 0.65 to 1.1 for eight in ten. About a quarter of those were measured as diffusivities, which we multiplied by our own heat capacities. For 19 oxide and nitride films the median was 0.8 too, but that range was 0.5 to 1.6, and it predicted the changes between one laboratory's films no better than assuming none. In–Zn and In–Ga–Zn oxides read 0.45 to 0.75, and no oxide of Hf or Zr could be checked. Other temperatures are nearly unchecked, and the cold values can be much lower still, as Si₃N₄'s was at 100 K.", "at_300_k_w_per_m_k": 0.514, "along_x_y_and_z_at_300_k_w_per_m_k": [0.52, 0.539, 0.483], "by_temperature_w_per_m_k": {"100 K": 0.294, "150 K": 0.376, "200 K": 0.437, "250 K": 0.481, "300 K": 0.514, "400 K": 0.556, "500 K": 0.581, "600 K": 0.595}}, "dielectric_response": {"method": "Perturbation theory in r²SCAN+rVV10 by our DFT code, on a shifted 2×2×2 mesh, with the ions' part from the harmonic modes at Γ. One soft mode can dominate that part in a cell.", "known_error": "These weren't themselves checked against measurements. In 356 oxide cells both constants were a median 2% above those of a method in VASP, whose static constant erred by about 25% against measured oxides. That one was 1.6 to 1.8 times too high for five of nine films with much La or Zr, and only 0.4 to 0.6 of the four highest measured constants, those of Nb₂O₅, SrTa₂O₆, LaLuO₃ and a bismuth borate.", "electronic_dielectric_constant": 3.29, "static_dielectric_constant": 12.1, "mean_born_charges_e": {"Al": 2.62, "Ba": 2.68, "Hf": 4.26, "O": -2.13}}, "run_times": ["r²SCAN+rVV10 relaxation, perturbation theory with a field and Allen–Feldman sums in our DFT code (99 atoms): 801 s on 16 vCPUs (AMD EPYC)."]}